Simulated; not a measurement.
{"material": "amorphous Y₀.₈Al₀.₂O₁.₅ on SiGe", "family": "amorphous insulators on silicon, germanium and other cubic channels", "design": {"channel": "SiGe", "host": "Y", "guest": "Al", "share": 0.2, "nitrogen": 0}, "what": "one periodic stack of amorphous Y₀.₈Al₀.₂O₁.₅ and SiGe(001), with two interfaces", "formula": "Al10Y40Ge44O91Si44", "method": "A stack is periodic, with two abrupt interfaces on SiGe(001), and has no native oxide, interlayer, hydrogen or fixed charge. The insulator has just enough extra anions to take the electrons of the faces' cut bonds. The channel is an unstrained, ordered cell of eight atoms, and not a random alloy. The insulator was melted and quenched between the faces by the learned potential PET-MAD, with every mass set to 25 u, under restraints that keep the channel whole, its back bonds free of anions, the anions apart and the film unpolarised. Then r²SCAN relaxed it for up to about eight steps at one k-point, with the channel's inner planes held, and lined up the two sides by the potentials at their atoms. The insulator's edges are medians over 6 cells of the glass alone, which PET-MAD quenched and r²SCAN relaxed. They are from PBE0 with 1/ε∞ of exact exchange, in one snapshot of PET-MAD's zero-point and 300 K vibrations. The channel's edges are HSE06's at r²SCAN's lattice, with the valence edge raised as spin–orbit coupling raises r²SCAN's. The code is our DFT code, but for the channel's lattice and spin–orbit shift and the glass's ε∞, which are VASP's.", "check_against_measurements": {"summary": "This method failed its check, against internal photoemission from one group on 12 channels and photoemission from seven groups on silicon. Between channels, a change in the insulator's conduction edge over the channel's valence edge was 0.68 eV off (root mean square), where 0.5 was allowed and predicting no change gives 0.70. A change of insulator was 0.69 eV off for electrons, against 0.64, and 0.87 for holes, against 0.92. Without silica, both were about twice as far off as predicting no change. Against internal photoemission, the conduction edges of insulators other than silica lay 0.5 eV too low on silicon, on average, and 0.5 eV too high on germanium. Barriers for holes were 0.7 eV too high on average, and Al₂O₃'s and HfO₂'s on silicon 0.9 to 2.3 eV too high. Nine of the alloy channels weren't compared, SiGe among them. The channel's gap, which the barrier for electrons subtracts, is unchecked, as are the density, the permittivity and the bonds.", "properties": {}}, "caveats": ["The potential feels no long-range field, and it sets where the ions near the interface end up, and so the interface's dipole. Melting eight pairs again in r²SCAN moved their mean barriers by up to 0.7 eV, and the standard errors leave that out.", "A stack has a gap if r²SCAN gives it over 0.3 eV at its one k-point. The others are averaged in, and the mean is unsound if they are the majority.", "By our own rule, a cell is partly crystallised if its cations' strongest Bragg peak is over half a perfect crystal's. Glassy ones have 0.15 to 0.4 of it, and some lie between.", "The hybrid's gaps of these glasses can miss those of real films by about 2 eV either way. Silica's is 9.9 eV against a measured 8.9 (Afanas'ev and Stesmans, 2000)."], "this_stack": {"electron_barrier_ev": 2.611, "hole_barrier_ev": 2.602, "r2scan_gap_at_one_k_point_ev": 1.067}, "mean_of_all_stacks": {"electron_barrier_ev": 2.325, "hole_barrier_ev": 2.889, "percent_with_a_gap": 80.0}, "partly_crystallised": false, "strongest_bragg_peak_of_the_cations": 0.28, "mean_atom_of_the_channel_faces": {"bonds_to_insulator_anions": 2.0, "bonds_to_insulator_cations": 0.062, "bonds_along_the_face": 0.0, "share_with_under_four_bonds": 0.0}, "largest_force_left_ev_angstrom": 0.069, "quench_ps": 13.8, "structure_from_learned_potential": {"lattice_angstrom": [[11.106, 0.0, 0.0], [0.0, 11.106, 0.0], [0.0, 0.0, 32.588]], "sites_fractional": [["Si", 0.0228, 0.0229, 0.4309], ["Ge", 0.2197, 0.2464, 0.4245], ["Si", 0.0177, 0.5052, 0.4255], ["Ge", 0.2298, 0.7222, 0.4237], ["Si", 0.5279, 0.0147, 0.4326], ["Ge", 0.7593, 0.2219, 0.4312], ["Si", 0.5327, 0.5253, 0.4261], ["Ge", 0.7284, 0.749, 0.422], ["Si", 0.1113, 0.374, 0.3782], ["Ge", 0.3848, 0.1285, 0.3905], ["Si", 0.1203, 0.8794, 0.3871], ["Ge", 0.3836, 0.6193, 0.3825], ["Si", 0.6322, 0.3709, 0.3891], ["Ge", 0.8843, 0.1137, 0.3827], ["Si", 0.6098, 0.8819, 0.3816], ["Ge", 0.8835, 0.6296, 0.3861], ["Si", 0.9967, 0.2441, 0.3388], ["Ge", 0.2529, 0.0028, 0.3445], ["Si", 0.004, 0.7538, 0.3421], ["Ge", 0.248, 0.4983, 0.3401], ["Si", 0.5054, 0.2517, 0.3442], ["Ge", 0.7456, 0.9985, 0.3405], ["Si", 0.4992, 0.7495, 0.3399], ["Ge", 0.7517, 0.5001, 0.3436], ["Si", 0.1223, 0.125, 0.2982], ["Ge", 0.3778, 0.375, 0.2982], ["Si", 0.1223, 0.625, 0.2982], ["Ge", 0.3778, 0.875, 0.2982], ["Si", 0.6223, 0.125, 0.2982], ["Ge", 0.8778, 0.375, 0.2982], ["Si", 0.6223, 0.625, 0.2982], ["Ge", 0.8778, 0.875, 0.2982], ["Si", 0.0027, 0.0, 0.2556], ["Ge", 0.2472, 0.25, 0.2556], ["Si", 0.0027, 0.5, 0.2556], ["Ge", 0.2472, 0.75, 0.2556], ["Si", 0.5027, 0.0, 0.2556], ["Ge", 0.7472, 0.25, 0.2556], ["Si", 0.5027, 0.5, 0.2556], ["Ge", 0.7472, 0.75, 0.2556], ["Si", 0.1223, 0.375, 0.213], ["Ge", 0.3778, 0.125, 0.213], ["Si", 0.1223, 0.875, 0.213], ["Ge", 0.3778, 0.625, 0.213], ["Si", 0.6223, 0.375, 0.213], ["Ge", 0.8778, 0.125, 0.213], ["Si", 0.6223, 0.875, 0.213], ["Ge", 0.8778, 0.625, 0.213], ["Si", 0.0027, 0.25, 0.1704], ["Ge", 0.2472, 0.0, 0.1704], ["Si", 0.0027, 0.75, 0.1704], ["Ge", 0.2472, 0.5, 0.1704], ["Si", 0.5027, 0.25, 0.1704], ["Ge", 0.7472, 0.0, 0.1704], ["Si", 0.5027, 0.75, 0.1704], ["Ge", 0.7472, 0.5, 0.1704], ["Si", 0.1223, 0.125, 0.1278], ["Ge", 0.3778, 0.375, 0.1278], ["Si", 0.1223, 0.625, 0.1278], ["Ge", 0.3778, 0.875, 0.1278], ["Si", 0.6223, 0.125, 0.1278], ["Ge", 0.8778, 0.375, 0.1278], ["Si", 0.6223, 0.625, 0.1278], ["Ge", 0.8778, 0.875, 0.1278], ["Si", 0.0044, 0.0026, 0.0855], ["Ge", 0.2485, 0.245, 0.0827], ["Si", 0.0029, 0.5023, 0.0868], ["Ge", 0.2482, 0.7496, 0.0859], ["Si", 0.4996, 0.0068, 0.082], ["Ge", 0.7504, 0.2461, 0.0839], ["Si", 0.5052, 0.5023, 0.0856], ["Ge", 0.7423, 0.7523, 0.0829], ["Si", 0.1155, 0.3758, 0.0444], ["Ge", 0.378, 0.1287, 0.0337], ["Si", 0.1252, 0.8771, 0.0446], ["Ge", 0.3917, 0.6399, 0.0441], ["Si", 0.6238, 0.3764, 0.0435], ["Ge", 0.8927, 0.1317, 0.0407], ["Si", 0.6201, 0.8849, 0.0383], ["Ge", 0.8824, 0.6248, 0.0436], ["Si", 0.9881, 0.2798, 0.9957], ["Ge", 0.2488, 0.9792, 0.9929], ["Si", 0.9886, 0.7677, 0.0043], ["Ge", 0.265, 0.4948, 0.0102], ["Si", 0.4939, 0.2825, 0.9957], ["Ge", 0.7744, 0.9961, 0.9978], ["Si", 0.4793, 0.7828, 0.9958], ["Ge", 0.7702, 0.4836, 0.0017], ["Al", 0.3491, 0.4327, 0.9346], ["O", 0.389, 0.9021, 0.7739], ["O", 0.9541, 0.0277, 0.8713], ["O", 0.8781, 0.6377, 0.8485], ["O", 0.468, 0.4861, 0.4689], ["Y", 0.971, 0.9228, 0.9284], ["O", 0.0517, 0.809, 0.5955], ["O", 0.9652, 0.9697, 0.4725], ["O", 0.6131, 0.9242, 0.835], ["O", 0.4034, 0.401, 0.5387], ["O", 0.2628, 0.1281, 0.7375], ["Y", 0.2914, 0.1852, 0.6735], ["Y", 0.4085, 0.7535, 0.732], ["O", 0.9371, 0.33, 0.5617], ["O", 0.869, 0.833, 0.7698], ["O", 0.9638, 0.4401, 0.465], ["O", 0.9669, 0.0144, 0.6446], ["O", 0.7379, 0.5217, 0.951], ["Y", 0.8122, 0.6748, 0.5205], ["O", 0.2207, 0.9508, 0.5384], ["Y", 0.6654, 0.2425, 0.8034], ["O", 0.8402, 0.3055, 0.7836], ["O", 0.9104, 0.2565, 0.6874], ["O", 0.1412, 0.9956, 0.8055], ["O", 0.5373, 0.7193, 0.956], ["O", 0.7529, 0.8135, 0.4705], ["O", 0.5168, 0.6037, 0.6186], ["Y", 0.7477, 0.3243, 0.9163], ["O", 0.1098, 0.136, 0.4453], ["O", 0.6314, 0.6263, 0.4391], ["Al", 0.2511, 0.066, 0.5745], ["Y", 0.7686, 0.414, 0.5779], ["O", 0.1714, 0.9925, 0.946], ["O", 0.1457, 0.4592, 0.5393], ["Y", 0.993, 0.3655, 0.741], ["O", 0.6421, 0.2735, 0.6915], ["O", 0.8627, 0.595, 0.5837], ["O", 0.3893, 0.3909, 0.9875], ["O", 0.5826, 0.335, 0.593], ["O", 0.3522, 0.7575, 0.8908], ["O", 0.5749, 0.6814, 0.8687], ["Y", 0.4889, 0.9641, 0.6257], ["O", 0.0814, 0.9407, 0.7193], ["O", 0.3548, 0.3779, 0.6567], ["O", 0.388, 0.6188, 0.8006], ["Y", 0.5123, 0.2307, 0.5453], ["Al", 0.577, 0.6949, 0.6582], ["O", 0.6675, 0.5146, 0.5288], ["Y", 0.2162, 0.5329, 0.6735], ["O", 0.6841, 0.9851, 0.6138], ["O", 0.0607, 0.2542, 0.9551], ["O", 0.0535, 0.5287, 0.6399], ["Y", 0.9606, 0.8093, 0.8326], ["O", 0.4759, 0.9554, 0.4738], ["Al", 0.5134, 0.5122, 0.5221], ["O", 0.7845, 0.0432, 0.9462], ["O", 0.669, 0.1195, 0.5405], ["Y", 0.0293, 0.2938, 0.5064], ["O", 0.6457, 0.0986, 0.4467], ["O", 0.699, 0.4566, 0.8722], ["Y", 0.4579, 0.81, 0.8302], ["O", 0.3656, 0.8659, 0.9826], ["Y", 0.4572, 0.2004, 0.8853], ["O", 0.8159, 0.8478, 0.548], ["Y", 0.1283, 0.8736, 0.6541], ["Y", 0.5421, 0.4222, 0.6522], ["O", 0.2789, 0.7302, 0.4752], ["Y", 0.1802, 0.6789, 0.9097], ["O", 0.6567, 0.1925, 0.8748], ["O", 0.8863, 0.5633, 0.7274], ["O", 0.3791, 0.0413, 0.8559], ["O", 0.1612, 0.1929, 0.5604], ["O", 0.5538, 0.2563, 0.9516], ["Al", 0.3999, 0.6625, 0.5885], ["O", 0.4729, 0.2952, 0.8273], ["Y", 0.5193, 0.4967, 0.8361], ["Y", 0.1886, 0.5407, 0.8023], ["O", 0.4866, 0.8174, 0.6728], ["O", 0.5914, 0.7603, 0.7664], ["O", 0.0053, 0.7018, 0.5186], ["Y", 0.1868, 0.0118, 0.8702], ["Y", 0.2669, 0.5151, 0.4923], ["O", 0.9594, 0.7712, 0.6714], ["Y", 0.1093, 0.3387, 0.8935], ["O", 0.3075, 0.3029, 0.9111], ["O", 0.753, 0.4401, 0.647], ["Y", 0.3753, 0.8461, 0.5179], ["O", 0.1439, 0.1938, 0.8556], ["Y", 0.6939, 0.9325, 0.7725], ["O", 0.909, 0.3184, 0.8765], ["Y", 0.0634, 0.6114, 0.5768], ["Y", 0.6941, 0.6066, 0.747], ["Y", 0.8444, 0.8604, 0.6182], ["O", 0.7887, 0.0778, 0.81], ["O", 0.2265, 0.724, 0.6966], ["O", 0.727, 0.7284, 0.6515], ["O", 0.5606, 0.125, 0.7609], ["Y", 0.7787, 0.0049, 0.4998], ["O", 0.7217, 0.0296, 0.7108], ["Y", 0.8602, 0.455, 0.8281], ["Al", 0.1365, 0.0453, 0.7551], ["O", 0.0929, 0.8311, 0.8823], ["Al", 0.7757, 0.2911, 0.6638], ["O", 0.0452, 0.4007, 0.8064], ["O", 0.1391, 0.5862, 0.4377], ["O", 0.1701, 0.5221, 0.8723], ["O", 0.8628, 0.3536, 0.9841], ["Al", 0.5968, 0.128, 0.7071], ["O", 0.2359, 0.5284, 0.957], ["O", 0.473, 0.1001, 0.675], ["O", 0.4469, 0.5175, 0.9066], ["O", 0.0904, 0.7028, 0.7959], ["O", 0.4091, 0.8212, 0.585], ["Y", 0.9135, 0.0614, 0.7063], ["O", 0.0234, 0.1584, 0.7542], ["O", 0.2432, 0.0276, 0.6289], ["Y", 0.8773, 0.5919, 0.6578], ["O", 0.1554, 0.4816, 0.7343], ["O", 0.4065, 0.1009, 0.575], ["O", 0.9001, 0.0574, 0.5614], ["Al", 0.4714, 0.673, 0.9096], ["Y", 0.7498, 0.6518, 0.8975], ["O", 0.5538, 0.5881, 0.6994], ["O", 0.2672, 0.5855, 0.6027], ["O", 0.8854, 0.8699, 0.9918], ["Y", 0.2503, 0.3721, 0.5882], ["Y", 0.9707, 0.1736, 0.8214], ["O", 0.1512, 0.278, 0.6388], ["O", 0.2232, 0.3308, 0.4704], ["Y", 0.0279, 0.8896, 0.5351], ["O", 0.8255, 0.8325, 0.8949], ["O", 0.4237, 0.6391, 0.534], ["Y", 0.0004, 0.1905, 0.6086], ["Y", 0.3844, 0.0902, 0.7888], ["O", 0.8411, 0.2067, 0.4774], ["O", 0.6619, 0.4714, 0.7912], ["Y", 0.7454, 0.0117, 0.8736], ["Al", 0.756, 0.0964, 0.5845], ["O", 0.0437, 0.7314, 0.9603], ["Y", 0.0169, 0.7402, 0.7354], ["O", 0.7929, 0.2181, 0.6163]]}, "structure_after_r2scan": {"lattice_angstrom": [[11.106, 0.0, 0.0], [0.0, 11.106, 0.0], [0.0, 0.0, 32.588]], "sites_fractional": [["Si", 0.0221, 0.0195, 0.4301], ["Ge", 0.218, 0.2443, 0.4238], ["Si", 0.0174, 0.5029, 0.425], ["Ge", 0.2299, 0.7195, 0.4236], ["Si", 0.5254, 0.0104, 0.4315], ["Ge", 0.7553, 0.2176, 0.4301], ["Si", 0.5297, 0.5228, 0.4261], ["Ge", 0.7266, 0.7455, 0.4215], ["Si", 0.1108, 0.3714, 0.3779], ["Ge", 0.3836, 0.1285, 0.3906], ["Si", 0.1209, 0.8756, 0.3871], ["Ge", 0.3825, 0.6185, 0.3823], ["Si", 0.6298, 0.3688, 0.3893], ["Ge", 0.8833, 0.1131, 0.3823], ["Si", 0.6099, 0.878, 0.3812], ["Ge", 0.8824, 0.6286, 0.3863], ["Si", 0.9959, 0.2433, 0.3383], ["Ge", 0.2521, 0.0013, 0.3443], ["Si", 0.0027, 0.7522, 0.3418], ["Ge", 0.2466, 0.4969, 0.3399], ["Si", 0.5042, 0.2507, 0.3437], ["Ge", 0.745, 0.9969, 0.3402], ["Si", 0.4982, 0.7481, 0.3393], ["Ge", 0.7504, 0.4987, 0.3436], ["Si", 0.1223, 0.125, 0.2982], ["Ge", 0.3778, 0.375, 0.2982], ["Si", 0.1223, 0.625, 0.2982], ["Ge", 0.3778, 0.875, 0.2982], ["Si", 0.6223, 0.125, 0.2982], ["Ge", 0.8778, 0.375, 0.2982], ["Si", 0.6223, 0.625, 0.2982], ["Ge", 0.8778, 0.875, 0.2982], ["Si", 0.0027, 0.0, 0.2556], ["Ge", 0.2472, 0.25, 0.2556], ["Si", 0.0027, 0.5, 0.2556], ["Ge", 0.2472, 0.75, 0.2556], ["Si", 0.5027, 0.0, 0.2556], ["Ge", 0.7472, 0.25, 0.2556], ["Si", 0.5027, 0.5, 0.2556], ["Ge", 0.7472, 0.75, 0.2556], ["Si", 0.1223, 0.375, 0.213], ["Ge", 0.3778, 0.125, 0.213], ["Si", 0.1223, 0.875, 0.213], ["Ge", 0.3778, 0.625, 0.213], ["Si", 0.6223, 0.375, 0.213], ["Ge", 0.8778, 0.125, 0.213], ["Si", 0.6223, 0.875, 0.213], ["Ge", 0.8778, 0.625, 0.213], ["Si", 0.0027, 0.25, 0.1704], ["Ge", 0.2472, 0.0, 0.1704], ["Si", 0.0027, 0.75, 0.1704], ["Ge", 0.2472, 0.5, 0.1704], ["Si", 0.5027, 0.25, 0.1704], ["Ge", 0.7472, 0.0, 0.1704], ["Si", 0.5027, 0.75, 0.1704], ["Ge", 0.7472, 0.5, 0.1704], ["Si", 0.1223, 0.125, 0.1278], ["Ge", 0.3778, 0.375, 0.1278], ["Si", 0.1223, 0.625, 0.1278], ["Ge", 0.3778, 0.875, 0.1278], ["Si", 0.6223, 0.125, 0.1278], ["Ge", 0.8778, 0.375, 0.1278], ["Si", 0.6223, 0.625, 0.1278], ["Ge", 0.8778, 0.875, 0.1278], ["Si", 0.0032, 0.0021, 0.0856], ["Ge", 0.2471, 0.2452, 0.083], ["Si", 0.0012, 0.5026, 0.0869], ["Ge", 0.2483, 0.7497, 0.0862], ["Si", 0.4979, 0.0057, 0.0817], ["Ge", 0.749, 0.2469, 0.0846], ["Si", 0.5035, 0.5024, 0.0856], ["Ge", 0.7417, 0.7522, 0.0831], ["Si", 0.1114, 0.3732, 0.0446], ["Ge", 0.3716, 0.1257, 0.0335], ["Si", 0.122, 0.8737, 0.0448], ["Ge", 0.388, 0.6374, 0.0433], ["Si", 0.6195, 0.3736, 0.0435], ["Ge", 0.8883, 0.1301, 0.0412], ["Si", 0.6174, 0.8815, 0.0378], ["Ge", 0.8784, 0.6225, 0.0433], ["Si", 0.9825, 0.2767, 0.9965], ["Ge", 0.2425, 0.9736, 0.9925], ["Si", 0.9843, 0.7665, 0.0047], ["Ge", 0.259, 0.4924, 0.0109], ["Si", 0.4857, 0.2803, 0.9967], ["Ge", 0.7713, 0.9943, 0.9981], ["Si", 0.4746, 0.78, 0.9955], ["Ge", 0.7652, 0.4789, 0.0024], ["Al", 0.3363, 0.4263, 0.9351], ["O", 0.3928, 0.8942, 0.7726], ["O", 0.9417, 0.0106, 0.8674], ["O", 0.8553, 0.6291, 0.8484], ["O", 0.4637, 0.4841, 0.4687], ["Y", 0.9616, 0.9161, 0.9275], ["O", 0.0427, 0.7997, 0.5957], ["O", 0.9648, 0.966, 0.4718], ["O", 0.6044, 0.9117, 0.836], ["O", 0.3987, 0.3912, 0.5382], ["O", 0.2506, 0.1228, 0.7345], ["Y", 0.2827, 0.1771, 0.6717], ["Y", 0.3995, 0.74, 0.7332], ["O", 0.9338, 0.3226, 0.5617], ["O", 0.8568, 0.83, 0.7703], ["O", 0.9645, 0.4382, 0.4647], ["O", 0.9543, 0.0042, 0.6449], ["O", 0.731, 0.5148, 0.9516], ["Y", 0.8059, 0.6665, 0.5205], ["O", 0.2141, 0.9414, 0.5381], ["Y", 0.648, 0.2363, 0.8035], ["O", 0.8254, 0.2995, 0.7842], ["O", 0.8999, 0.2438, 0.6885], ["O", 0.1675, 0.9935, 0.8024], ["O", 0.5303, 0.7161, 0.955], ["O", 0.7523, 0.809, 0.47], ["O", 0.5076, 0.5925, 0.6187], ["Y", 0.7336, 0.3158, 0.9177], ["O", 0.1101, 0.132, 0.4439], ["O", 0.6302, 0.6223, 0.4386], ["Al", 0.2447, 0.0565, 0.5741], ["Y", 0.7632, 0.4034, 0.5776], ["O", 0.1648, 0.9849, 0.9455], ["O", 0.1404, 0.4521, 0.5389], ["Y", 0.9786, 0.3562, 0.742], ["O", 0.6329, 0.2631, 0.6906], ["O", 0.8546, 0.5867, 0.5837], ["O", 0.3812, 0.3876, 0.9879], ["O", 0.577, 0.3239, 0.5929], ["O", 0.3392, 0.7524, 0.8911], ["O", 0.5599, 0.6732, 0.8686], ["Y", 0.4856, 0.9519, 0.6266], ["O", 0.0695, 0.9322, 0.7197], ["O", 0.3474, 0.3691, 0.6549], ["O", 0.3721, 0.6126, 0.8003], ["Y", 0.5054, 0.2192, 0.5459], ["Al", 0.5672, 0.6829, 0.6587], ["O", 0.6618, 0.5061, 0.5287], ["Y", 0.2061, 0.5232, 0.6745], ["O", 0.6781, 0.9752, 0.6126], ["O", 0.0519, 0.2487, 0.9554], ["O", 0.044, 0.5242, 0.641], ["Y", 0.9404, 0.7965, 0.8336], ["O", 0.4722, 0.9522, 0.4728], ["Al", 0.5074, 0.5037, 0.5225], ["O", 0.7809, 0.0402, 0.9463], ["O", 0.665, 0.1134, 0.5398], ["Y", 0.028, 0.2905, 0.5065], ["O", 0.6455, 0.0914, 0.445], ["O", 0.6831, 0.4475, 0.8736], ["Y", 0.4467, 0.8036, 0.8307], ["O", 0.3631, 0.8652, 0.9818], ["Y", 0.4446, 0.193, 0.886], ["O", 0.8105, 0.8398, 0.5474], ["Y", 0.1169, 0.8644, 0.6547], ["Y", 0.5351, 0.4113, 0.6521], ["O", 0.2765, 0.7277, 0.4753], ["Y", 0.1685, 0.6718, 0.9097], ["O", 0.6427, 0.1837, 0.8756], ["O", 0.8753, 0.5541, 0.7278], ["O", 0.3713, 0.033, 0.8561], ["O", 0.1582, 0.1856, 0.5597], ["O", 0.5433, 0.2524, 0.9522], ["Al", 0.3916, 0.6534, 0.5888], ["O", 0.4588, 0.2914, 0.8291], ["Y", 0.5042, 0.4903, 0.8367], ["Y", 0.1739, 0.5316, 0.8025], ["O", 0.477, 0.8049, 0.6732], ["O", 0.583, 0.7459, 0.7673], ["O", 0.9993, 0.6921, 0.5187], ["Y", 0.1784, 0.0004, 0.8688], ["Y", 0.2622, 0.5115, 0.4925], ["O", 0.9475, 0.7626, 0.6717], ["Y", 0.0972, 0.3296, 0.8935], ["O", 0.2948, 0.2964, 0.9118], ["O", 0.7469, 0.4281, 0.6465], ["Y", 0.3725, 0.842, 0.5185], ["O", 0.126, 0.1812, 0.8568], ["Y", 0.6777, 0.9235, 0.773], ["O", 0.8943, 0.3074, 0.8775], ["Y", 0.0551, 0.6019, 0.5775], ["Y", 0.6834, 0.5933, 0.7479], ["Y", 0.8358, 0.848, 0.6179], ["O", 0.7702, 0.0729, 0.81], ["O", 0.2146, 0.7136, 0.6976], ["O", 0.7163, 0.7173, 0.6505], ["O", 0.5439, 0.122, 0.7605], ["Y", 0.7771, 0.0004, 0.499], ["O", 0.7065, 0.0193, 0.7113], ["Y", 0.8444, 0.4454, 0.8299], ["Al", 0.1275, 0.0402, 0.7537], ["O", 0.0808, 0.8218, 0.8811], ["Al", 0.7678, 0.279, 0.6635], ["O", 0.0308, 0.3905, 0.8078], ["O", 0.1394, 0.5831, 0.4367], ["O", 0.157, 0.5143, 0.8727], ["O", 0.8569, 0.3493, 0.9848], ["Al", 0.5838, 0.1202, 0.7075], ["O", 0.2255, 0.524, 0.9579], ["O", 0.4634, 0.0903, 0.674], ["O", 0.433, 0.5123, 0.9072], ["O", 0.0717, 0.6916, 0.7967], ["O", 0.4033, 0.8119, 0.5852], ["Y", 0.8994, 0.049, 0.707], ["O", 0.0087, 0.1453, 0.7564], ["O", 0.2258, 0.0216, 0.6278], ["Y", 0.8666, 0.5823, 0.6583], ["O", 0.1438, 0.4693, 0.735], ["O", 0.4011, 0.0865, 0.5755], ["O", 0.8951, 0.0495, 0.5599], ["Al", 0.4578, 0.6673, 0.9099], ["Y", 0.7322, 0.6446, 0.8989], ["O", 0.5461, 0.5754, 0.6996], ["O", 0.258, 0.5772, 0.6026], ["O", 0.8832, 0.8702, 0.9923], ["Y", 0.2446, 0.3651, 0.5881], ["Y", 0.952, 0.1686, 0.8223], ["O", 0.1419, 0.2739, 0.638], ["O", 0.2203, 0.3283, 0.4697], ["Y", 0.0213, 0.8796, 0.535], ["O", 0.8127, 0.8236, 0.8965], ["O", 0.4161, 0.63, 0.5345], ["Y", 0.996, 0.1789, 0.6081], ["Y", 0.3655, 0.0791, 0.7886], ["O", 0.8377, 0.2033, 0.4761], ["O", 0.6464, 0.4602, 0.7922], ["Y", 0.7331, 0.0043, 0.8736], ["Al", 0.7512, 0.0868, 0.5839], ["O", 0.0367, 0.7296, 0.9604], ["Y", 0.0033, 0.7331, 0.7361], ["O", 0.7891, 0.2079, 0.6157]]}, "definitions": "The barrier for holes is the channel's valence edge less the insulator's, and that for electrons is the insulator's conduction edge less the channel's. By our own rule, the glass's valence edge passes over one filled level for every 20 anions, which in oxides usually puts it 0.2 to 0.7 eV under the highest, and with nitrogen can put it further. Its conduction edge passes over up to as many empty levels that are spread over fewer than ten atoms.", "run_times": ["r²SCAN and HSE06 on the channel's crystal in our DFT code (8 atoms): 40 s on 16 vCPUs (AMD EPYC).", "melt, quench and vibrations of the glass with PET-MAD, 6 runs (100 atoms): 1,628 to 1,835 s each on 4 vCPUs (AMD EPYC, Intel Xeon).", "r²SCAN relaxation of the glass in our DFT code, 6 runs (100 atoms): 88 to 340 s each on 16 vCPUs (AMD EPYC, Intel Xeon).", "levels of the glass in our DFT code, once with HSE06 and twice with dielectric-dependent PBE0, 6 runs (100 atoms): 212 to 380 s each on 16 vCPUs (AMD EPYC, Intel Xeon).", "melt and quench of the insulator on the channel with PET-MAD, 10 runs (229 atoms): 735 to 2,636 s each on 16 vCPUs (AMD EPYC, Intel Xeon).", "r²SCAN relaxation of the stack in our DFT code, 10 runs (229 atoms): 164 to 574 s each on 16 vCPUs (AMD EPYC, Intel Xeon)."]}